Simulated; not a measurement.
{"formula": "C7H2F4N2O", "space_group": "P2_1/c", "property": "Bader charges", "method": {"name": "r²SCAN+rVV10, with Bader's analysis of the density", "program": "our DFT code", "known_error": "In our tests on over 100 crystals, our DFT code's and VASP's mean charges of an element differed by 0.01 e in the median, and by about 0.3 e at most, in perchlorates, where our DFT code's match a calculation with all the electrons."}, "notes": ["Sites are numbered by element in the order of the structure's list, and are given only where an element's atoms differ by 0.05 e or more.", "A Bader charge is not an oxidation state: in a salt it's usually smaller, and in an alloy it also counts how the atoms share the space.", "Our own script averages the atoms' charges, and gives any maximum of the density on a bond between two like atoms of a non-metal or metalloid to those atoms.", "The remaining notes are on the crystal's structure and ground state.", "In a crystal of molecules, the gap in r²SCAN+rVV10 was typically 35 to 45% narrower than by G₀W₀ in our tests."], "structure": {"cell": {"a": 13.468, "b": 4.717, "c": 10.959, "beta": 100.15}, "sites": [["C", "4e", 0.0527, 0.1856, 0.4095], ["C", "4e", 0.2034, 0.5315, 0.9467], ["C", "4e", 0.2033, 0.1833, 0.5349], ["C", "4e", 0.289, 0.6917, 0.9452], ["C", "4e", 0.2882, 0.2415, 0.6217], ["C", "4e", 0.3748, 0.6302, 0.0315], ["C", "4e", 0.3747, 0.0841, 0.619], ["H", "4e", 0.0855, 0.6412, 0.7923], ["H", "4e", 0.0855, 0.0222, 0.0587], ["O", "4e", 0.0356, 0.7499, 0.6376], ["N", "4e", 0.1094, 0.5269, 0.8716], ["N", "4e", 0.1102, 0.1871, 0.0098], ["F", "4e", 0.2907, 0.6012, 0.3622], ["F", "4e", 0.2878, 0.0528, 0.2056], ["F", "4e", 0.4587, 0.721, 0.5326], ["F", "4e", 0.458, 0.1358, 0.7002]], "relaxed_in": "r²SCAN+rVV10", "starting_structure": "a measured one from the Crystallography Open Database"}, "values": {"mean_charges_e": {"C": 0.79, "H": 0.54, "O": -1.28, "N": -1.33, "F": -0.67}, "charges_of_unlike_sites_e": {"C1": 1.95, "C2": 0.48, "C3": 0.49, "C4": 0.64, "C5": 0.63, "C6": 0.66, "C7": 0.68}, "mean_basin_volumes_Å3": {"C": 7.6, "H": 2.3, "O": 17.9, "N": 14.5, "F": 15.5}}, "ground_state": {"method": "r²SCAN+rVV10", "program": "our DFT code", "energy_above_hull_meV_per_atom": 234, "magnetic_order": "none"}, "notes_on_the_results": {"notes": ["The basins leave out 3% of the cell, where the density is under 0.001 electrons per bohr³.", "The remaining notes are on the crystal's structure and ground state.", "Its volume ends 8% smaller than in the measured structure from which it began. The calculation leaves out thermal and zero-point expansion."]}, "run_times": {"this_property": ["Our DFT code, r²SCAN+rVV10 single point with Bader charges (64 atoms, 60 k-points): 67 s on 16 vCPUs (Intel Xeon)."]}}